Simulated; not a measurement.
{"formula": "Ba4PdPt", "space_group": "C2/c", "property": "orbital make-up of the electronic states", "method": {"name": "r²SCAN+rVV10, with Löwdin's projections of the states", "program": "our DFT code", "known_error": "In our tests on 61 crystals, our DFT code and VASP agreed within 0.05 eV on a centre and 1 point on a share nine times in ten, but another choice of orbitals often changes a share by 10 to 60% of itself, and typically moves a centre by 0.1 eV, or by 0.3 for an early metal's d and 0.7 for a metal's p."}, "notes": ["Our DFT code projects the states on free atoms' orbitals, made orthogonal by Löwdin's method, and our own script averages over energy, so counts and shares are approximate.", "The values leave out spin–orbit coupling."], "caution": "Some of these results are doubtful; see the notes after them.", "structure": {"cell": {"a": 9.17, "b": 18.113, "c": 7.819, "beta": 125.89}, "sites": [["Ba", "8f", 0.2461, 0.0522, 0.2458], ["Ba", "8f", 0.2471, 0.1824, 0.7501], ["Pd", "4e", 0, 0.4289, 0.25], ["Pt", "4e", 0, 0.9298, 0.25]], "relaxed_in": "r²SCAN+rVV10", "starting_structure": "a calculated one from the Alexandria database"}, "values": {"filled_shells": null, "shares_at_the_fermi_level_percent": null}, "ground_state": {"method": "r²SCAN+rVV10", "program": "our DFT code", "energy_above_hull_meV_per_atom": 30, "magnetic_order": "ferromagnetic", "kind_of_order_is_decided_in_this_method": false}, "notes_on_the_results": {"notes": ["A run for this analysis departs from the ground state's: a moment differs by 0.44 μB. So one of the two isn't converged, or they are in different states. For that reason its figures, which follow, don't count as the crystal's values. Filled states per atom, of the shells that this analysis covers, with their centre, and in brackets their mean energies around the 10% and the 90% mark: Ba 5p, 6.0 electrons at −14.18 eV (−14.54 to −13.80); Pd 4d, 9.7 electrons at −2.85 eV (−3.14 to −2.69); Pt 5d, 9.5 electrons at −2.99 eV (−3.24 to −2.76). Energies are from the Fermi level, and states are counted down to −12 eV, or −17 for Ba 5p. A shell may have gaps between its marks, and a little weight in a distant band can pull either one far out.", "A run for this analysis departs from the ground state's: a moment differs by 0.44 μB. So one of the two isn't converged, or they are in different states. For that reason its figures, which follow, don't count as the crystal's values. States at the Fermi level, per eV and per atom of each element: Ba 5d 0.536, Pd 4d 0.030 and Pt 5d 0.034. So the states there are 71% Ba 5d, 1% Pd 4d, 1% Pt 5d and 27% in other orbitals. The d shell of Ba is wide enough to take in part of its neighbours' states, so its share can be too high. All the states, of both spins, per eV and atom: 0.506 at the Fermi level. Below it they average 0.580 over 0.3 eV and 0.448 over 1.5 eV, and above it 0.706 and 1.164. Within 1.5 eV of the Fermi level, and averaged over about 0.1 eV, that density is highest (1.97) at +1.35 eV. It is lowest (0.017) at −1.35 eV.", "The remaining notes are on the crystal's structure and ground state.", "Another structure of this formula, one from Alexandria in space group C2/m, lies 25 meV per atom below the crystal.", "The magnetic order is undecided, since no order with opposed spins was tried. DFT often gives a metal weak moments that the real one lacks, so this one's may not be real."]}, "run_times": {"this_property": ["Our DFT code, r²SCAN+rVV10 single point with density of states, 4 runs (12 atoms, 10×10×10 k-mesh for the density of states, spin-polarised): from 4.8 min (5×5×5 k-mesh) to 14 min (8×8×8 k-mesh) on 16 vCPUs, summing to 34 min.", "Of these, the runs added for the analysis of the shells (methods run: r²SCAN+rVV10) used 3.9 vCPU-hours.", "Of these, the runs added for the analysis of the Fermi level (methods run: r²SCAN+rVV10) used 5.1 vCPU-hours.", "A calculation may also rest on runs that weren't added for it."]}}